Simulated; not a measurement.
{"formula": "Ca2BiF", "space_group": "P2_1/c", "property": "relaxed structure and formation energy", "method": {"name": "r²SCAN+rVV10", "program": "our DFT code", "known_error": "On compounds with a large volume per atom in our tests, it missed measured formation enthalpies by 0.06 eV per atom and volumes by 1.7% on average. Its competing phases and elements may have used one too. Put on one zero, their energies agreed within 0.13 meV per atom in nine of ten, but about one magnetic run in fifty ended in another state."}, "notes": ["A learned potential took the relaxation's first steps, and DFT finished it. No distortion of lower symmetry was looked for, except any that an order of spins or orbitals brings, so the crystal may be unstable against one.", "The values with spin–orbit coupling rest on a further run, with no atom moved. All the others leave it out. In our tests on six compounds, our DFT code and VASP differed by 0.01 eV per atom on average in the coupling's effect on the formation energy.", "The hull is built from a list of measured and predicted phases of these elements, in the same method. Most of those were relaxed by a learned potential and then loosely by DFT, which in a few left the potential's cell as it was.", "Without spin–orbit coupling, which lowers free atoms of Tl, Pb, Bi and Po, the cohesive energy is too high.", "A label such as Ca1 counts that element's sites, in the structure's order.", "The formation energy is relative to fcc Ca, rhombohedral Bi and F₂ molecules.", "Our list of phases has no other structure of this formula, so none was compared.", "Without spin–orbit coupling, the gap in r²SCAN+rVV10 of a compound of Pb, Bi or Po can be far wider than the real one, as it is in PbTe and Bi₂Te₃.", "With spin–orbit coupling a gap in r²SCAN+rVV10 is usually too narrow, so it needn't be nearer the real one than the gap without."], "values": {"formation_energy_eV_per_atom": -2.269, "energy_above_hull_meV_per_atom": 18, "cohesive_energy_eV_per_atom": 4.23, "band_gap_eV": 1.48, "gap_is_direct": false, "least_direct_gap_eV": 1.49, "density_g_per_cm3": 4.93, "volume_Å3_per_atom": 25.94, "magnetic_order": "none", "formation_energy_with_spin_orbit_eV_per_atom": -2.251, "band_gap_with_spin_orbit_eV": 1.06, "least_direct_gap_with_spin_orbit_eV": 1.12, "dimensions_of_bonding": 3, "is_polar": false, "nearest_neighbours_Å": {"Ca–F": 2.27, "Ca–Bi": 3.18}, "neighbours": {"Ca1": "3 F (2 at 2.27 and 1 at 2.31 Å) and 3 Bi (1 at 3.24, 1 at 3.27 and 1 at 3.31 Å)", "Ca2": "1 F at 2.30 Å and 5 Bi at 3.18 to 3.67 Å", "Bi": "8 Ca at 3.18 to 3.67 Å", "F": "4 Ca (2 at 2.27, 1 at 2.30 and 1 at 2.31 Å) [FCa₄ tetrahedron, angles 101 to 115°]"}, "shortest_distances_of_other_pairs_Å": {"Ca–Ca": 3.53}, "lowest_mixture_of_other_formulas": [{"formula": "Ca5Bi3F", "space_group": "I4/mcm", "share_of_atoms": 0.75, "formation_energy_eV_per_atom": -1.619, "structure_is_by_analogy": true}, {"formula": "CaF2", "space_group": "Fm-3m", "share_of_atoms": 0.25, "formation_energy_eV_per_atom": -4.289, "structure_is_from": "the Materials Project"}], "energy_above_that_mixture_meV_per_atom": 18}, "structure": {"cell": {"a": 9.001, "b": 6.67, "c": 7.064, "beta": 101.91}, "sites": [["Ca", "4e", 0.0428, 0.2398, 0.3807], ["Ca", "4e", 0.3574, 0.5064, 0.2185], ["Bi", "4e", 0.2821, 0.5113, 0.688], ["F", "4e", 0.0993, 0.0449, 0.6561]], "relaxed_in": "r²SCAN+rVV10", "before_relaxation": {"source": "a calculated one from the Alexandria database", "space_group": "P2_1/c", "cell": {"a": 9.114, "b": 6.736, "c": 7.191, "beta": 101.74}, "sites": [["Ca", "4e", 0.0438, 0.2405, 0.3826], ["Ca", "4e", 0.358, 0.5064, 0.2205], ["Bi", "4e", 0.2833, 0.5114, 0.6887], ["F", "4e", 0.0995, 0.0447, 0.6577]]}}, "notes_on_the_results": {"notes": ["Through its 3 F, Ca1 shares an edge with 1 Ca, and corners with 7 Ca (Ca–F–Ca 101 to 115°). Through its 1 F, Ca2 shares corners with 3 Ca (Ca–F–Ca 106 to 115°). That count leaves out Bi.", "The relaxed crystal is itself among the listed phases, one from Alexandria.", "No moments survive from a start with parallel spins.", "The band gap is indirect, from Γ to the zone-boundary point k = (0.5, 0, 0). The least direct gap lies at the zone-boundary point k = (0.5, 0, 0). Here k is in the reciprocal axes of the conventional cell."]}, "run_times": {"relaxation_and_ground_state": ["The learned potential PET-MAD, first guess at the structure, which DFT may not use (16 atoms): 13 s on 4 vCPUs (Intel Xeon).", "Our DFT code, r²SCAN+rVV10 single point, 2 runs (16 atoms): 14 s (18 k-points) and 31 s (24 k-points, spin-polarised) on 4 vCPUs (AMD EPYC).", "Our DFT code, r²SCAN+rVV10 single point (16 atoms, 90 k-points): 12 s on 16 vCPUs (AMD EPYC).", "Our DFT code, r²SCAN+rVV10 relaxation (16 atoms, 24 k-points, 5 steps): 9 s on 16 vCPUs (AMD EPYC).", "Our DFT code, r²SCAN+rVV10 single point with band energies, 2 runs (16 atoms, 24 k-points): 9 s (bands at 22 k-points) and 11 s (bands at 74 k-points) on 16 vCPUs (AMD EPYC).", "Our DFT code, r²SCAN+rVV10 single point with band energies (16 atoms, 24 k-points, bands at 10 k-points): 17 s on 4 vCPUs (AMD EPYC).", "Our DFT code, r²SCAN+rVV10+SOC single point with band energies, 2 runs (16 atoms, 18 k-points): 17 s (bands at 13 k-points) and 23 s (with a search for the band edges over many further k-points) on 16 vCPUs (AMD EPYC).", "Together these used 27 vCPU-minutes."]}}